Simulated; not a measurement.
{"formula": "Ca4N2HBr", "space_group": "R-3m", "property": "band gap", "method": {"name": "HSE06, without phonons or spin–orbit coupling, but for the values that name the coupling", "program": "dft", "known_error": "In our tests on 150 semiconductors to which it gave 1 to 4 eV, HSE06 missed the measured gap by 0.3 eV on average, and was up to about 1 eV too narrow in ionic ones."}, "notes": ["Coordinates of k are in the reciprocal axes of the conventional cell."], "values": {"band_gap_eV": 3.25, "gap_type": "direct", "valence_top_at": "zone-boundary point k = (0.5, 0, 0.5)", "conduction_bottom_at": "zone-boundary point k = (0.5, 0, 0.5)", "least_direct_gap_eV": 3.25, "band_gap_with_spin_orbit_eV": 3.25}, "structure": {"cell": {"a": 3.636, "c": 38.028}, "sites": [["Ca", "6c", 0, 0, 0.1079], ["Ca", "6c", 0, 0, 0.3768], ["N", "6c", 0, 0, 0.2576], ["H", "3a", 0, 0, 0], ["Br", "3b", 0, 0, 0.5]], "relaxed_in": "r²SCAN", "starting_structure": "a calculated one, made by putting other elements into a structure from the Materials Project or the Crystallography Open Database and relaxing it with the learned potential PET-OMat"}, "ground_state": {"method": "r²SCAN", "program": "dft", "energy_above_hull_meV_per_atom": 7, "band_gap_eV": 2.62, "magnetic_order": "none"}, "notes_on_the_results": {"notes": ["Spin–orbit coupling doesn't change the gap in r²SCAN on this structure, and so is taken not to change HSE06's."]}, "run_times": {"this_property": ["HSE06 single point with band energies (8 atoms, 100 k-points, bands at 3 k-points): 16 s on 16 vCPUs (Intel Xeon).", "r²SCAN+SOC single point with band energies (8 atoms, 100 k-points, with a search for the band edges over many further k-points): 13 s on 16 vCPUs (Intel Xeon).", "Together these used 7.7 vCPU-minutes.", "Of these, the runs added for a study of the band edges with spin–orbit coupling (methods run: r²SCAN+SOC) used 3.5 vCPU-minutes.", "A calculation may also rest on runs that weren't added for it."]}}